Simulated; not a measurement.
{"formula": "Ba2LaWO6", "space_group": "C2/m", "property": "Bader charges", "method": {"name": "r²SCAN+U (U = 3 eV on W), with Bader's analysis of the density", "program": "our DFT code", "known_error": "In our tests on over 100 crystals, our DFT code's and VASP's mean charges of an element differed by 0.01 e in the median, and by about 0.3 e at most, in perchlorates, where our DFT code's match a calculation with all the electrons."}, "notes": ["A Bader charge is not an oxidation state: in a salt it's usually smaller, and in an alloy it also counts how the atoms share the space.", "Our own script averages the atoms' charges, and gives any maximum of the density on a bond between two like atoms of a non-metal or metalloid to those atoms.", "The values leave out spin–orbit coupling.", "The remaining notes are on the crystal's structure and ground state.", "The gap in r²SCAN+U may be too narrow, but a U on Mo or W can also open a gap in a crystal that is really a metal.", "The magnetic orders were compared without spin–orbit coupling, which is strong on W, and can change which is lowest.", "r²SCAN+U can choose the wrong magnetic order, or give one to a crystal that really has none.", "A U can give moments to a compound with one d electron that really has none, as it does the metal SrVO₃, and VO₂, whose ions really pair."], "caution": "The crystal's structure or ground state is in some doubt; see the notes after the results.", "values": {"mean_charges_e": {"Ba": 1.58, "La": 2.08, "W": 2.87, "O": -1.35}, "mean_basin_volumes_Å3": {"Ba": 23.7, "La": 17.7, "W": 9.6, "O": 14.3}}, "structure": {"cell": {"a": 10.447, "b": 6.116, "c": 6.171, "beta": 125.48}, "sites": [["Ba", "4i", 0.2473, 0, 0.7378], ["La", "2a", 0, 0, 0], ["W", "2d", 0, 0.5, 0.5], ["O", "4i", 0.2801, 0, 0.2124], ["O", "8j", 0.038, 0.2669, 0.3101]], "relaxed_in": "r²SCAN+U (U = 3 eV on W)", "starting_structure": "a calculated one from the Alexandria database"}, "ground_state": {"method": "r²SCAN+U", "program": "our DFT code", "energy_above_hull_meV_per_atom": 29, "magnetic_order": "antiferromagnetic"}, "notes_on_the_results": {"notes": ["The remaining notes are on the crystal's structure and ground state.", "The lowest calculated mixture of competing phases rests on the fitted energy of W, with which that metal's compounds are usually off by 0.1 eV for each of its atoms, and seldom by over 0.3. Alloys and other metal-rich compounds of W are left out in r²SCAN+U, and one of them might lower the mixture."]}, "run_times": {"this_property": ["Our DFT code, r²SCAN+U single point with Bader charges (20 atoms, 108 k-points, spin-polarised): 62 s on 16 vCPUs (AMD EPYC)."]}}